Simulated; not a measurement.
{"formula": "KBH4", "space_group": "P4_2/nmc", "property": "relaxed structure and ground state", "method": {"name": "revPBE", "program": "dft", "in_general": "The crystal is relaxed with density functional theory in a plane-wave PAW code, using revPBE, a GGA functional, with spin. DFT starts from a learned potential's guess (PET-MAD or PET-OMat) where that lies near the starting structure, and from the starting structure too where the guess goes far. A few collinear magnetic orders are tried wherever a moment survives, and the relaxation keeps the starting symmetry unless such an order lowers it. All this is at 0 K, for perfectly ordered crystals, without zero-point energy, spin–orbit coupling, a Hubbard U or long-range dispersion forces.", "caveats": ["At room temperature it is cubic, with its BH₄ ions oriented at random. This is the ordered tetragonal form that it takes when cold."]}, "structure": {"origin_choice": 2, "cell": {"a": 4.907, "c": 6.877}, "sites": [["K", "2a", 0.75, 0.25, 0.75], ["B", "2b", 0.75, 0.25, 0.25], ["H", "8g", 0.25, 0.5448, 0.6466]], "relaxed_in": "revPBE", "starting_structure": "a measured one, of the deuterated compound, from the Crystallography Open Database", "before_relaxation": {"space_group": "P4_2/nmc", "origin_choice": 2, "cell": {"a": 4.684, "c": 6.571}, "sites": [["K", "2a", 0.75, 0.25, 0.75], ["B", "2b", 0.75, 0.25, 0.25], ["H", "8g", 0.25, 0.54, 0.644]]}}, "values": {"volume_Å3_per_atom": 13.8, "density_g_per_cm3": 1.08, "formation_energy_eV_per_atom": -0.363, "band_gap_eV": 6.33, "least_direct_gap_eV": 6.33, "magnetic_order": "none"}, "measured": ["Measured at an unlisted temperature: a = 4.684 Å and c = 6.571 Å (Renaudin et al., Journal of Alloys and Compounds 375, 98, 2004; COD 1533050). That crystal had deuterium in place of hydrogen. The relaxed volume is 14.9% larger. In the measured cell, the relaxed fractional coordinates put every atom within 0.03 Å of its measured place."], "notes_on_the_results": {"notes": ["Relaxed KBH₄: space group P4_2/nmc, 12 atoms in the primitive cell, 13.80 Å³ per atom, 1.08 g/cm³", "Neighbours: K has 12 H (4 at 2.91 and 8 at 2.94 Å). B has 4 H at 1.23 Å. H has 1 B at 1.23 Å and 3 K (1 at 2.91 and 2 at 2.94 Å).", "Formation energy: −0.363 eV per atom, from bcc K (space group Im-3m), α-rhombohedral B (space group R-3m) and H₂ molecules.", "Magnetism: no moments survive from a start with parallel spins.", "Band gap (revPBE): 6.33 eV, direct, at a point near k = (0, 0, 0.09). Here k is in the reciprocal axes of the conventional cell."]}, "run_times": {"this_calculation": ["revPBE single point (12 atoms, 64 k-points, spin-polarised): 3 s on 4 vCPUs (AMD EPYC).", "revPBE relaxation, 3 runs (12 atoms): from 3 s (64 k-points, 2 steps) to 5 s (64 k-points, 7 steps) on 4 vCPUs (AMD EPYC), summing to 12 s.", "revPBE single point with band energies, 3 runs (12 atoms, 64 k-points): from 3 s (bands at 58 k-points) to 3 s (bands at 5 k-points) on 4 vCPUs (AMD EPYC), summing to 9 s.", "Together these used 96 vCPU-seconds."]}}